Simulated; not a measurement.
{"formula": "Sr3Ge4", "space_group": "Immm", "property": "orbital make-up of the electronic states", "method": {"name": "r²SCAN, with Löwdin's projections of the states", "program": "our DFT code", "known_error": "In our tests on 61 crystals, our DFT code and VASP agreed within 0.05 eV on a centre and 1 point on a share nine times in ten, but another choice of orbitals often changes a share by 10 to 60% of itself, and typically moves a centre by 0.1 eV, or by 0.3 for an early metal's d and 0.7 for a metal's p."}, "notes": ["Our DFT code projects the states on free atoms' orbitals, made orthogonal by Löwdin's method, and our own script averages over energy, so counts and shares are approximate.", "A shell's centre is the mean energy of the middle 80% of its filled states, over all its element's atoms, and its marks are the means around their 10% and 90% points. Its count includes its share of the bonds, so a formally empty shell has one too.", "Energies are from the Fermi level, and states are counted down to −17 eV. A shell may have gaps between its marks, so its centre is a mean and needn't be a level. Weight in a distant band can pull a mark far out, and the centre too.", "Densities of states are of both spins, and are converged to about 5%, except beside narrow peaks and in dips. Those at the Fermi level are averaged over about 0.1 eV, so beside a steep edge they take in its tail.", "The rest of the states lies in shells that aren't named, such as most elements' outer s, or in no orbital, as between the atoms. Most metals' empty p shells aren't projected on, so their neighbours' counts and shares take in part of that weight.", "The empty d shell of Sr is projected on for the shares, and not for the counts.", "The d shell of Sr is wide enough to take in part of the neighbours' states, so its weight at the Fermi level can be too high."], "caution": "The crystal's structure or ground state is in some doubt; see the notes after the results.", "values": {"filled_shells": {"Ge 4s": {"electrons_per_atom": 1.5, "centre_eV": -8.67, "lower_mark_eV": -11.0, "upper_mark_eV": -4.2}, "Ge 4p": {"electrons_per_atom": 3.3, "centre_eV": -2.75, "lower_mark_eV": -6.9, "upper_mark_eV": -0.8}}, "states_at_the_fermi_level_per_eV_per_atom": 0.4, "mean_states_per_eV_per_atom_in_ranges_from_the_fermi_level": {"−1.5 to 0 eV": 0.36, "−0.3 to 0 eV": 0.44, "0 to 0.3 eV": 0.4, "0 to 1.5 eV": 0.5}, "shares_at_the_fermi_level_percent": {"Ge 4p": 47, "Sr 4d": 39, "Ge 4s": 9, "the rest": 6}, "states_at_the_fermi_level_per_eV_per_atom_of_its_element": {"Sr 4d": 0.36, "Ge 4s": 0.062, "Ge 4p": 0.33}}, "structure": {"cell": {"a": 4.183, "b": 4.786, "c": 19.11}, "sites": [["Sr", "2a", 0, 0, 0], ["Sr", "4j", 0.5, 0, 0.182], ["Ge", "4i", 0, 0, 0.4318], ["Ge", "4j", 0.5, 0, 0.3539]], "relaxed_in": "r²SCAN", "starting_structure": "a calculated one from the Alexandria database"}, "ground_state": {"method": "r²SCAN", "program": "our DFT code", "energy_above_hull_meV_per_atom": 43, "magnetic_order": "none"}, "notes_on_the_results": {"notes": ["Within 1.5 eV of the Fermi level the density of states, per eV and atom and averaged over about 0.1 eV, is highest (0.78) at +0.60 eV. It stays above half of that from +0.18 to +0.93 eV. Within 1.5 eV of the Fermi level it is lowest (0.26) at −0.85 eV.", "The remaining notes are on the crystal's structure and ground state.", "Another structure of this formula, one built by analogy with a form of Ca₃Ge₄, in space group P6_3/m, lies 39 meV per atom below the crystal."]}, "run_times": {"this_property": ["Our DFT code, r²SCAN single point with density of states, 2 runs (7 atoms, 9×9×9 k-mesh, 16×16×16 k-mesh for the density of states): 65 to 79 s each on 16 vCPUs (Intel Xeon).", "Of these, the runs added for the analysis of the shells (methods run: r²SCAN) used 21 vCPU-minutes.", "Of these, the runs added for the analysis of the Fermi level (methods run: r²SCAN) used 17 vCPU-minutes.", "A calculation may also rest on runs that weren't added for it."]}}